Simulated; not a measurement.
{"formula": "RbDyS2", "space_group": "R-3m", "property": "point defect", "of": {"defect": "Mg on Dy's site"}, "method": {"name": "HSE06 supercell at one k-point, with the atoms held where r²SCAN+rVV10 left them after a search in PBEsol, and corrected for its size", "program": "VASP 6.6.1, with our DFT code for the band gap and the permittivities, and pydefect 0.10.1 for the correction", "known_error": "Only two deep acceptors' levels were checked, which were 0.06 and 0.13 eV deeper than measured; it binds localised holes less deeply than our study in r²SCAN, by up to 2 eV in the widest gaps."}, "notes": ["Charges from +1 to −1 were calculated, in a supercell of 48 atoms whose images lie 11.3 Å apart. There, at one mean-value k-point, away from Γ, VASP relaxed nine defect structures with PBEsol, and then, with r²SCAN+rVV10, the best at each charge that the defect held. A relaxation stops, often at its first step in the second functional, once it is predicted to gain under 4 meV more in the first or 8 meV in the second, and that gain is counted. One that runs out of steps may have up to 50 meV left. The size correction (after Kumagai and Oba) uses a static permittivity of 7.3 to 13.0 by axis.", "This Mg has no valence electron left to give once the defect's charge is −1, so at +1 the further holes are on the host's atoms. Only the nearest neighbours are listed, so longer bonds may be left out.", "The remaining notes are on the crystal's structure and ground state.", "Dy is calculated as trivalent, with its 4f electrons held in the core, so their moment and levels are left out. Its PAW file is pslibrary's, regenerated with an added f projector that was set by agreement with VASP.", "The gap in r²SCAN+rVV10 is usually too narrow, but the 4f levels that are left out, above all Pr's and Tb's, can really lie inside a wide gap, and make the real one narrower still."], "caution": "Some of these results are doubtful; see the notes after them.", "values": {"host_band_gap_eV": 3.19, "stable_charges": [1, -1], "transition_levels": [{"charges": "+1/-1", "above_valence_band_eV": 0.63, "below_conduction_band_eV": 2.57}]}, "structure": {"cell": {"a": 4.036, "c": 22.828}, "sites": [["Rb", "3a", 0, 0, 0], ["Dy", "3b", 0, 0, 0.5], ["S", "6c", 0, 0, 0.2312]], "relaxed_in": "r²SCAN+rVV10", "starting_structure": "a measured one from the Crystallography Open Database"}, "ground_state": {"method": "r²SCAN+rVV10", "program": "our DFT code", "energy_above_hull_meV_per_atom": 0, "magnetic_order_without_4f_moments": "none"}, "notes_on_the_results": {"notes": ["VASP then ran HSE06 on three of the defect's structures and on the perfect cell, with the atoms held. Those are the states that were stable in r²SCAN or might become so, and the hybrid hasn't tested any other charge. The valence-band top is the perfect cell's highest level, moved by r²SCAN's step from its k-point to the true top, and the gap of 3.2 eV is HSE06's by our DFT code. The 4f electrons of Dy are held in the core, so any band edge, level or trapping that they would bring is left out.", "As the Fermi level rises through the gap, the defect's charge goes from +1 to −1. (+1/−1) lies 0.63 eV above the valence-band top and 2.57 eV below the conduction-band bottom. It takes more than one electron at once (negative U), and there the charge 0 lies 0.32 eV higher.", "Counting from the valence-band top, the study from r²SCAN+rVV10's energies, in the same gap, has (+1/0) unsettled at 0.29 eV; (0/−1) at 0.62 eV. That study's energy at a charge of 0 isn't plain r²SCAN's, whose self-interaction tends to spread a carrier. The trapped hole's energy is taken from its orbital, as calculated in the same structure without that carrier.", "At a charge of −1, it has 6 S at 2.72 to 2.75 Å, where Dy had 6 S at 2.76 Å. At a charge of +1, it has 6 S at 2.47 to 2.81 Å, where Dy had 6 S at 2.76 Å, and lies 0.5 Å off the site, and 2 S atoms have moved 0.8 Å towards the defect's site, and two S have formed a bond of 2.15 Å.", "With self-interaction taken out, the study in r²SCAN traps a hole 0.62 eV from the valence-band top, at a charge of 0. Methods can differ by half an eV or more on such a carrier, even on one structure.", "HSE06 often makes so wide a gap too narrow, by a few tenths of an eV or, in the widest, by over 2 eV, so levels may lie further from one edge or both than is given, and one just inside the true gap may be missed."]}, "run_times": {"this_property": ["Our DFT code, r²SCAN single point, 2 runs (4 atoms): 5 s (100 k-points) and 6 s (432 k-points) on 4 vCPUs (AMD EPYC).", "Our DFT code, r²SCAN single point with band energies, 3 runs (4 atoms): from 5 s (100 k-points, bands at 8 k-points) to 6 s (196 k-points, bands at 4 k-points) on 4 vCPUs (AMD EPYC), summing to 17 s.", "Our DFT code, HSE06 single point (4 atoms, 100 k-points): 11 s on 16 vCPUs (AMD EPYC).", "Our DFT code, r²SCAN DFPT Γ-point phonons, permittivity and Born charges with their ground state (4 atoms, 100 k-points, 240-point k-mesh for the field's response in a reduced basis, 1,400-point k-mesh for the sum of the electric susceptibility): 2.7 min on 4 vCPUs (AMD EPYC).", "pydefect, finite-size charge corrections, 14 runs: 2 to 3 s each on 4 vCPUs (AMD EPYC), summing to 30 s.", "Its runs, timed or not, include those on the perfect crystal, and the semilocal search for the defect's structures."]}}